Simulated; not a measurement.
{"formula": "K2PdRh2O6", "space_group": "C2/m", "property": "electric field gradients and quadrupole couplings", "method": {"name": "r²SCAN", "program": "dft", "known_error": "In our tests on 74 crystals, 83 quadrupole couplings of various elements lay typically 10% from the measured ones, and within 25% four times in five, though small ones can be far off."}, "notes": ["The gradients are for atoms at rest. Vzz is the tensor's principal value of largest size. A coupling is the size of eQVzz/h, for the isotope's tabulated quadrupole moment Q (Stone, IAEA, INDC(NDS)-0833, 2021). A site's number counts its element's sites in the structure's order."], "caution": "Some of these results are doubtful; see the notes after them.", "values": {"sites": {"K": {"Vzz_1e21_V_per_m2": -4.25, "asymmetry": 0.05, "Vzz_axis": "at 42° to its shortest bond (to O)", "isotope": "39K", "quadrupole_coupling_size_MHz": 6.19, "highest_NQR_line_MHz": 3.1}, "Pd": {"Vzz_1e21_V_per_m2": null}, "Rh": {"Vzz_1e21_V_per_m2": -1.53, "asymmetry": 0.08}, "O1": {"Vzz_1e21_V_per_m2": -5.52, "asymmetry": 0.88, "isotope": "17O", "quadrupole_coupling_size_MHz": 3.42, "highest_NQR_line_MHz": 0.922}, "O2": {"Vzz_1e21_V_per_m2": -5.56, "asymmetry": 0.77, "isotope": "17O", "quadrupole_coupling_size_MHz": 3.44, "highest_NQR_line_MHz": 0.945}}}, "structure": {"cell": {"a": 5.376, "b": 9.322, "c": 6.233, "beta": 107.04}, "sites": [["K", "4g", 0, 0.1681, 0], ["Pd", "2c", 0, 0, 0.5], ["Rh", "4h", 0, 0.3337, 0.5], ["O", "4i", 0.2753, 0, 0.3324], ["O", "8j", 0.2226, 0.166, 0.6667]], "relaxed_in": "r²SCAN", "starting_structure": "a guess, made by putting other elements into another crystal's structure, and relaxing or resizing it with learned potentials"}, "ground_state": {"method": "r²SCAN", "program": "dft", "energy_above_hull_meV_per_atom": 0, "magnetic_order": "none"}, "notes_on_the_results": {"notes": ["In 10²¹ V/m², Vzz comes out as +1.14 (asymmetry 0.04) at Pd. That isn't given as a value, since it's what is left of large parts that cancel, on which our codes have disagreed.", "Where the asymmetry is near 1, Vzz's sign and axis say little.", "The remaining notes are on the crystal's structure and ground state.", "In our tests on compounds of Rh, Ir, Pd, Pt or Au with oxygen or a halogen, so narrow a gap in r²SCAN was typically 45 to 65% narrower than HSE06's, which may itself be too wide."]}, "run_times": {"this_property": ["r²SCAN single point with electric field gradients (11 atoms, 240 k-points): 39 s on 4 vCPUs (Intel Xeon)."]}}